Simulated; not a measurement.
{"formula": "Sc2Fe", "space_group": "I4/mmm", "property": "relaxed structure and formation energy", "method": {"name": "r²SCAN", "program": "dft", "known_error": "On magnetic metals in our tests, it missed measured formation enthalpies by 0.08 eV per atom and volumes by 2% on average. Its competing phases and elements may have used any of our builds. Put on one zero, their energies agreed within 0.13 meV per atom in nine of ten, but about one magnetic run in fifty ended in another state."}, "notes": ["A learned potential took the relaxation's first steps, and DFT finished it. No distortion of lower symmetry was looked for, except any that an order of spins or orbitals brings, so the crystal may be unstable against one.", "The hull is built from a list of measured and predicted phases of these elements, in the same method. Most of those were relaxed by a learned potential and then loosely by DFT, which in a few left the potential's cell as it was.", "In our tests the cohesive energies of 22 transition metals missed by 0.4 eV per atom on average, and a compound carries its elements' errors in proportion.", "The states at the Fermi level are averaged over about 0.1 eV.", "The formation energy is relative to hcp Sc (ferromagnetic in r²SCAN, unlike the real metal; the moments lower that metal by about 40 meV per Sc atom) and ferromagnetic bcc Fe.", "r²SCAN puts the magnetic metals Cr, Fe and Co too low in energy beside many of their compounds, so one that has been made can seem unstable, most of all where that element is among its competing phases. In our tests, the formation energies of CoSb, Co₂P, Zr₂Co, HfCo₂, FeGe, FeSi and Cr₃Si lay about 0.1 to 0.2 eV per atom above measured ones, but those of Pt's alloys with Cr or Fe (CrPt₃, FePt, FePt₃ and Fe₃Pt) lay about as far below."], "caution": "Some of these results are doubtful; see the notes after them.", "values": {"formation_energy_eV_per_atom": 0.028, "energy_above_hull_meV_per_atom": 110, "cohesive_energy_eV_per_atom": 4.21, "band_gap_eV": 0.0, "states_at_fermi_level_per_eV_per_atom": 0.28, "unenhanced_sommerfeld_coefficient_mJ_per_K2_per_mol_of_atoms": 0.67, "density_g_per_cm3": 4.34, "volume_Å3_per_atom": 18.6, "magnetic_order": "antiferromagnetic", "kind_of_order_is_decided_in_this_method": false, "net_moment_μB_per_formula_unit": 0.0, "dimensions_of_bonding": 3, "is_polar": false, "nearest_neighbours_Å": {"Sc–Fe": 2.66}, "neighbours": {"Sc": "4 Fe at 2.66 Å and 9 Sc (1 at 2.95, 4 at 3.14 and 4 at 3.51 Å)", "Fe": "8 Sc at 2.66 Å [cube]"}, "shortest_distances_of_other_pairs_Å": {"Fe–Fe": 3.14}, "lowest_mixture_of_other_formulas": [{"formula": "ScFe2", "space_group": "Fd-3m", "share_of_atoms": 0.5, "formation_energy_eV_per_atom": -0.164, "structure_is_from": "the Materials Project"}, {"formula": "Sc", "share_of_atoms": 0.5}], "energy_above_that_mixture_meV_per_atom": 110}, "structure": {"cell": {"a": 3.136, "c": 11.348}, "sites": [["Sc", "4e", 0, 0, 0.3698], ["Fe", "2a", 0, 0, 0]], "relaxed_in": "r²SCAN", "before_relaxation": {"source": "a calculated one, made by putting other elements into a structure from the Materials Project or the Crystallography Open Database and relaxing it with the learned potential PET-OMat", "space_group": "I4/mmm", "cell": {"a": 3.136, "c": 11.471}, "sites": [["Sc", "4e", 0, 0, 0.3704], ["Fe", "2a", 0, 0, 0]]}}, "notes_on_the_results": {"notes": ["Another structure of this formula, one built by analogy in space group C2/m, lies 2 meV per atom below the crystal, which counts as a tie, and its volume is about 7% larger.", "The relaxed crystal is itself among the listed phases, one from Alexandria.", "The magnetic order is undecided, since the lowest states are too close to rank with confidence. DFT often gives a metal weak moments that the real one lacks, so this one's may not be real.", "It has no gap, as the valence and conduction bands overlap, by at least 0.28 eV."]}, "run_times": {"relaxation_and_ground_state": ["r²SCAN single point, 11 runs: from 3 s (3 atoms, 1,152 k-points, light settings) to 1.8 min (12 atoms, 1,024 k-points, spin-polarised) on 4 vCPUs, summing to 4.2 min.", "r²SCAN single point, 2 runs (spin-polarised, light settings): 13 s (6 atoms, 400 k-points) and 23 s (12 atoms, 288 k-points) on 16 vCPUs (AMD EPYC).", "r²SCAN relaxation, 4 runs (3 atoms): from 11 s (576 k-points, spin-polarised, 7 steps) to 38 s (3,888 k-points, spin-polarised, 4 steps) on 4 vCPUs (Intel Xeon), summing to 94 s.", "r²SCAN relaxation (3 atoms, 3,888 k-points, 5 steps): 8 s on 16 vCPUs (AMD EPYC).", "r²SCAN single point, 2 runs (3 atoms, spin-polarised, light settings): 6 s (784 k-points) and 8 s (800 k-points) on 4 vCPUs.", "r²SCAN single point with band energies, 3 runs (12 atoms, 1,024 k-points, spin-polarised): from 41 s (bands at 20 k-points) to 77 s (bands at 193 k-points) on 16 vCPUs, summing to 2.7 min.", "Together these used 78 vCPU-minutes."]}}